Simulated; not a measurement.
{"step": "MoCp2* → Mo(Cp)* + (Cp)*", "abbreviations": {"Cp": "cyclopentadienyl, C5H5"}, "face": "tetragonal MoSi₂(110)", "about": "Part of a network of reactions for the thermal atomic layer deposition of MoSi2 on itself. The slab was cut from the crystal at rev-vdW-DF2's lattice (a = 3.215, c = 7.867 Å), and is 6.8 Å thick, with its lowest 50% of atoms held and Mo and Si outermost. In rev-vdW-DF2 its surface energy is 8% above that of the lowest face that was tried, (112), at chemical potentials midway between those of the film's equilibria with its two neighbouring solids. In rev-vdW-DF2's tests of this slab with Cl, CO and an adatom, a finer k-mesh than the energies' moved an energy of adsorption by up to 0.005 eV (0.2%), a wider cell (where the site was the same) by 0.007 eV (0.3%), and more held layers by 0.04 eV (2.1%), where the percentages are of those energies' mean size. The film is taken to be this form of the crystal, though it may grow in another, or be amorphous.", "method": "Plane-wave PAW DFT in our DFT code. rev-vdW-DF2 made the structures and vibrations, from starts that learned potentials proposed, and r²SCAN+rVV10, optB88-vdW and RPBE are single points on those structures. optB88-vdW is close kin to rev-vdW-DF2, so their agreement shows little, and RPBE has no dispersion, so it binds large fragments too weakly. A star marks what is adsorbed. Each fragment is alone in its cell on a clean face, where a film that grows is crowded and rough. Energies are electronic, with no zero-point energy unless they say so. The slab is Mo36Si72, with its lowest 54 atoms held, in a cell of 1.61 nm² by 25 Å, with a dipole correction. Its k-mesh is 2×2 shifted for structures and 3×3 shifted for energies, which are extrapolated from a Gaussian smearing of 0.2 eV. Each energy had a search for lower electronic states. rev-vdW-DF2's also tested for a magnet, and the other methods have spin only where it found one. Wavenumbers are with the slab held still, so by the reduced mass the stretch of a bond to one of its atoms is too low, by up to about half where that atom is much the lighter. Reactants and products are each at their lowest found, and apart, from runs that aren't among those timed here. Atoms count as bonded within 1.22 times the sum of their covalent radii plus 0.1 Å, and hollows of different stacking aren't told apart.", "search": "The learned potential PET-MAD began 32 scans, and refined the lowest, which it also tried at 24 other places. Another learned potential climbed from 32 copies of the lowest tops. DFT tried 3 of the lowest paths, and a lower one may exist. Moves between sites and conformers are taken to be faster than the step. One calculator jumped between all these structures, which is the likely cause of any warning on its trajectory's energy.", "known_errors": ["Against 15 barriers of small molecules on Ru, Rh, Ir and NiAl, derived from measurements (three are those of functionals that match molecular beams, one of them RPBE), the mean absolute error was 0.41 eV (46% of the mean size) in rev-vdW-DF2, 0.50 (55%) in r²SCAN+rVV10, 0.35 (39%) in optB88-vdW and 0.16 (18%) in RPBE. On average rev-vdW-DF2 put the 7 from the gas 0.56 eV (77%) too low, the 5 splittings on the surface 0.29 eV (31%) too low and the 3 recombinations 0.28 eV (22%) too high. In rev-vdW-DF2, 29 differences between them of over 0.2 eV (0.87 on average) were 58% off, and 86% had the right sign. So rev-vdW-DF2 missed our pass mark (0.2 eV and 25%, with differences under 50% off and 85% right in sign). RPBE met it. Trends between faces are barely tested. No measured case had a halogen, a precursor or a large ligand, or was on Mo or a silicide.", "In all 26 whole reactions that were checked against tabulated enthalpies (of metal halides, carbonyls and RuO₄), all four methods put the way from the gaseous precursor to the film too far uphill, by a mean 1.6 to 1.9 eV a molecule (47% to 57% of the mean size). Their spread doesn't show this error, and how it's shared among the steps is unknown.", "A random 162 steps were searched again on PET-MAD alone, about three times as hard and from another seed. In rev-vdW-DF2 its top was over 0.1 eV lower (about 14% of a typical barrier) in 24, and that much higher in 11. Only 10 of the lower ones were converged saddles that lead to the products, and those were at most 0.5 eV lower.", "As a test of the program alone, VASP made r²SCAN+rVV10 single points on the same structures for 1099 steps of smaller fragments without spin. Its barriers differed from our DFT code's by a mean 0.004 eV (0.6% of their mean size), and by at most 0.03."], "outcome": "The top is a saddle that was converged on DFT's forces, with a negative curvature along its mode. DFT relaxations from its two sides gave the structures before and after it. Those could stop at 0.05 eV/Å, so either may be a shelf and no true minimum.", "top_above_the_reactants_eV": {"rev-vdW-DF2": 0.67, "r²SCAN+rVV10": 0.72, "optB88-vdW": 0.62, "RPBE": 0.77, "range": "0.15 eV, 22% of their mean size (0.10 eV without RPBE)"}, "reaction_energy_eV": {"rev-vdW-DF2": 0.05, "r²SCAN+rVV10": 0.05, "optB88-vdW": 0.05, "RPBE": 0.07, "range": "0.02 eV, of values near zero (0.00 eV without RPBE)", "signs": "agree"}, "rates": {"about": "By transition-state theory, at kT/h over the highest in free energy of the top and the two sides, with no tunnelling, diffusion or count of equivalent paths. Where two fragments meet, a constant is per site, and is to be multiplied by both coverages. The adsorbate's atoms vibrate harmonically on a rigid slab, with imaginary modes and those under 50 cm⁻¹ raised to that, which understates the entropy of what is loosely bound.", "°C": [200, 300, 400], "forward": {"rev-vdW-DF2_zero_point_change_to_the_top_eV": -0.02, "rev-vdW-DF2_prefactor_over_the_top_at_300_°C_per_s": "1.8e+13", "log10_rate_constant_per_s": {"rev-vdW-DF2": [6.2, 7.5, 8.4], "r²SCAN+rVV10": [5.7, 7.1, 8.1], "optB88-vdW": [6.8, 8.0, 8.8], "RPBE": [5.1, 6.6, 7.6], "range": [1.7, 1.4, 1.2], "range_without_RPBE": [1.1, 0.9, 0.7]}}, "backward": {"rev-vdW-DF2_zero_point_change_to_the_top_eV": -0.06, "rev-vdW-DF2_prefactor_over_the_top_at_300_°C_per_s": "1.4e+13", "log10_rate_constant_per_s": {"rev-vdW-DF2": [7.1, 8.2, 9.0], "r²SCAN+rVV10": [6.6, 7.8, 8.7], "optB88-vdW": [7.6, 8.7, 9.4], "RPBE": [6.2, 7.4, 8.3], "range": [1.4, 1.3, 1.1], "range_without_RPBE": [1.0, 0.9, 0.7]}}}, "in_rev-vdW-DF2": {"apart": {"MoCp2*": "Mo to 2 Mo and 2 Si; C to 1 Mo (×2); H to 1 Mo (×2)", "Mo(Cp)*": "Mo to 1 Mo and 3 Si", "(Cp)*": "C to 1 Mo (×3); C to 1 Si (×2)"}, "along_the_path": {"before": {"eV_against_the_top_on_the_structures_mesh": -0.22, "parting_Mo1–C14_Å": 2.42, "bonded": "Mo to 2 Mo and 2 Si; C to 1 Mo (×2); H to 1 Mo"}, "top": {"eV_against_the_top_on_the_structures_mesh": 0.0, "parting_Mo1–C14_Å": 3.08, "bonded": "Mo to 2 Mo and 2 Si; C to 1 Mo (×2); H to 1 Mo"}, "after": {"eV_against_the_top_on_the_structures_mesh": -0.09, "parting_Mo1–C14_Å": 3.9, "bonded": "Mo to 2 Mo and 2 Si; C to 1 Mo (×2); H to 1 Mo"}}, "at_the_top": {"bonds_to_the_slab_Å": {"Mo1–Si(s)": [2.39, 2.4], "Mo1–Mo(s)": [2.73, 3.17], "C8–Mo(s)": [2.5], "H9–Mo(s)": [2.07], "C18–Mo(s)": [2.6]}, "own_bonds_Å": {"Mo1–C2": 2.41, "Mo1–C4": 2.37, "C2–C4": 1.42, "Mo1–C6": 2.28, "C4–C6": 1.43, "Mo1–C8": 2.24, "C6–C8": 1.45, "Mo1–C10": 2.33, "C2–C10": 1.42, "C8–C10": 1.45, "C12–C14": 1.42, "C14–C16": 1.41, "C16–C18": 1.43, "C12–C20": 1.4, "C18–C20": 1.44}, "bader_charge_e": -0.35, "bader_charges_e": {"Mo1": 0.52, "C2": -0.11, "C4": -0.13, "C6": -0.13, "C8": -0.25, "C10": -0.12, "C12": -0.07, "C14": -0.1, "C16": -0.1, "C18": -0.17, "C20": -0.08}, "work_function_eV": {"clean": 4.45, "with_it": 3.96}, "d_band_centre_of_the_bonded_atoms_when_clean_eV": -0.11, "largest_move_of_a_slab_atom_Å": 0.26, "wavenumbers_cm-1": "47i 53 73 79 110 122 139 162 166 179 193 214 302 349 356 552 565 570 583 644 715 748 768 776 791 797 807 810 826 840 859 880 896 960 962 985 1016 1022 1044 1048 1078 1102 1107 1198 1221 1295 1321 1344 1345 1392 1394 1396 1409 2606 2981 3061 3111 3112 3119 3126 3131 3138 3143", "structure_Å": "Mo1 0.00 0.00 1.86; C2 -0.68 0.60 4.10; H3 -0.08 1.22 4.76; C4 -0.60 -0.82 4.01; H5 0.06 -1.46 4.59; C6 -1.52 -1.26 3.01; H7 -1.76 -2.28 2.76; C8 -2.16 -0.08 2.46; H9 -3.18 -0.10 1.97; C10 -1.62 1.07 3.15; H11 -1.93 2.11 3.00; C12 3.72 1.19 2.88; H13 4.05 0.17 3.05; C14 2.38 1.66 2.90; H15 1.52 1.07 3.25; C16 2.37 3.04 2.65; H17 1.51 3.70 2.70; C18 3.73 3.46 2.45; H19 4.08 4.49 2.57; C20 4.55 2.30 2.63; H21 5.64 2.29 2.64; Si(s) -0.33 1.63 0.12; Si(s) -0.34 -1.48 0.02; Mo(s) 1.93 0.10 -0.06; Mo(s) -2.56 0.03 0.00; Mo(s) 4.20 3.96 -0.05"}}, "notes": ["Whatever has over nine atoms other than H is in a wider cell than the rest. Each energy is taken against its own cell's clean slab."], "run_times": ["a search for a fragment's poses with the learned potential PET-MAD (129 atoms): 1,149 s on 16 vCPUs (AMD EPYC).", "a search for a step's saddles with the learned potential PET-MAD (129 atoms): 2,322 s on 16 vCPUs (Intel Xeon).", "rev-vdW-DF2 search for a saddle and its ends in our DFT code, with the learned potential PET-MAD choosing the steps, 2 runs (129 atoms): 857 to 962 s each on 16 vCPUs (AMD EPYC).", "rev-vdW-DF2 relaxation of a slab in our DFT code (108 atoms): 53 s on 16 vCPUs (Intel Xeon).", "rev-vdW-DF2 single point on a slab in our DFT code, with a search for lower electronic states, 3 runs (108 to 129 atoms): 39 to 999 s each on 16 vCPUs (AMD EPYC, Intel Xeon).", "r²SCAN+rVV10 single point on a slab in our DFT code, with a search for lower electronic states, 2 runs (108 to 129 atoms): 309 to 594 s each on 16 vCPUs (AMD EPYC, Intel Xeon).", "optB88-vdW single point on a slab in our DFT code, with a search for lower electronic states, 2 runs (108 to 129 atoms): 67 to 76 s each on 16 vCPUs (AMD EPYC).", "RPBE single point on a slab in our DFT code, with a search for lower electronic states, 2 runs (108 to 129 atoms): 95 s each on 16 vCPUs (AMD EPYC, Intel Xeon).", "searches for saddles and their ends with a learned potential, and not DFT (129 atoms): 22 s on one shared H100.", "rev-vdW-DF2 force constants of an adsorbate by finite differences in our DFT code, 4 runs (129 atoms): 643 to 5,545 s each on 16 vCPUs (AMD EPYC, Intel Xeon)."]}